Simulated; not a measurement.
{"material": "amorphous SiO₂/largely crystalline HfO₂ with an oxide layer of Li, at 3.6×10¹⁴ cations/cm²", "family": "thinner and thicker dipole layers between amorphous silica and largely crystalline hafnia", "design": {"dopant": "Li", "codopant": null, "share": 50, "cations": 4}, "added_cations_1e14_per_cm2": {"Li": 3.63}, "method": "Learned potentials made this structure. NEP89 quenched the two films, and PET-MAD relaxed them, and then, with every mass set to 25 u, melted the middle of the stack at 5000 K, held it at 3200 K for 4.5 ps, cooled it to 1400 K in 9 ps and then to 100 K, and relaxed it. r²SCAN at 500 eV (PAW, Γ point, dipole correction) then relaxed it for up to 12 steps, towards 0.12 eV/Å. Atoms tagged 0 stayed where the potentials put them, and those tagged 2 moved as one body. The undoped stacks' and crystalline oxides' values were calculated beforehand in the DFT code, with the same PAW files. A threshold shift is the vacuum step of a blank, which is the same stack with a layer of HfO₂, less this stack's. The blank's layer has as many cations as this one. What HSE06 adds to the blank is taken from a blank with eight. No cell was tested for whether bonds still join the silica to the hafnia.", "check_against_measurements": "At this dose the method failed its check. With La, Al and Y, mean shifts from the blank were 0.165 V off, where predicting no shift gives 0.166, though the three came out in the measured order. From the stack with no layer, which wasn't the check's zero, they were 0.05 V off. The measured values were interpolated or scaled from other doses, and the other elements and quantities are unchecked at this one. No measured shift was compared for Li.", "limits": "There is no silicon channel, gate metal or fixed charge, and the layer was put at the interface by hand. The potentials have no explicit long-range electrostatics. PET-MAD's energies favour large dipoles more than r²SCAN's do, so it probably exaggerates differences between layers. The slab's free faces can set its gap. The melt's height is fixed by an assumed volume for each oxide, which the added thickness mostly repeats.", "note": "This is one small glass. Its step scatters from glass to glass by 0.6 to 1.2 V, depending on the layer, so only the mean of many is a prediction. A state's shares are as the DFT code divides it among the atoms, and another division would give other shares.", "zero_of_the_shifts": "The blank only adds HfO₂ to HfO₂, which should shift nothing, yet its vacuum step lies 0.21 ± 0.05 V from that of the stack with no layer, for an unknown cause. So the zero of these shifts is unsure by about that much, and those from the blank were mostly more negative than the measured ones.", "threshold_shift_of_all_cells_V": {"mean": -0.721, "standard_error": 0.085, "cells": 127, "mean_from_the_stack_with_no_layer": -0.509}, "r2SCAN": {"vacuum_step_hafnia_less_silica_eV": 0.014, "slab_gap_eV": 3.763, "highest_filled_state_shares": {"O": 0.95, "Si": 0.0, "Hf": 0.04, "Li": 0.01}, "lowest_empty_state_shares": {"O": 0.53, "Si": 0.08, "Hf": 0.36, "Li": 0.03}, "threshold_shift_V": -2.005, "largest_force_left_eV_per_angstrom": 0.083, "dopants": {"Li": {"effective_coordination_number": 3.08, "oxygen_bond_angstrom": 1.969, "share_of_its_oxygens_on_Si": 0.64, "share_of_its_oxygens_on_Hf": 0.73}}, "Si_O_Si_bridges": 42, "oxygens_on_one_Si": 12, "O_O_bonds": 0}, "structure_from_the_learned_potentials": {"cell_angstrom": [10.5, 10.5, 27.0], "elements": "O O O Si O O O Si Si Si O O O O Si O O O O O O O O O O Si Si O O O Si Si O Si O O Si O O O Si Si Si O Si O O Si O O O O O O O O Si O Si O O Si Si O Si O Si Si O Si O O O Hf O O Hf O O Hf O O O Hf O O Hf Hf Hf O O Hf Hf O O O Hf Hf O O O O O O O Hf O Hf Hf Hf O O O O O O O Hf O O Hf O O Hf O Hf O O O Hf Hf O Hf O O O O O O O O Hf Hf O Li Li O Li Li O", "tags": "100111011010110110000010100110101110001000001010011100100010110000110111221221111112122221112211212222122111121212221111221121111111212112222121111111", "positions_angstrom": [[6.296, 1.226, 11.639], [8.244, 7.063, 5.264], [1.873, 1.411, 7.083], [6.193, 2.519, 16.433], [5.027, 2.441, 17.584], [2.364, 6.146, 10.256], [1.326, 9.439, 7.352], [7.576, 5.335, 11.366], [9.672, 2.507, 9.68], [7.905, 9.722, 8.559], [6.305, 6.09, 12.001], [9.821, 8.393, 6.542], [0.146, 0.27, 14.895], [0.873, 4.072, 16.516], [4.308, 3.884, 6.472], [2.597, 1.292, 11.496], [6.064, 2.886, 9.602], [9.495, 9.501, 8.889], [7.973, 9.884, 5.348], [5.726, 4.216, 5.749], [7.394, 2.097, 5.616], [3.8, 10.243, 7.577], [3.269, 5.178, 15.67], [7.485, 3.846, 7.665], [7.531, 5.667, 9.736], [7.238, 3.66, 6.052], [0.405, 1.994, 6.832], [0.153, 1.927, 10.794], [7.352, 3.724, 11.714], [1.698, 5.361, 7.819], [6.008, 6.664, 13.498], [2.68, 9.256, 8.2], [1.571, 3.898, 11.147], [2.865, 10.159, 11.292], [8.293, 1.819, 10.106], [7.784, 0.582, 7.678], [1.443, 4.853, 6.288], [3.001, 4.612, 5.778], [7.091, 1.149, 16.534], [8.394, 4.509, 5.274], [8.338, 4.94, 8.523], [3.43, 1.327, 7.473], [1.965, 6.646, 8.758], [0.536, 7.417, 8.815], [6.098, 10.159, 11.193], [4.382, 4.26, 8.076], [9.458, 4.149, 9.54], [0.031, 8.687, 7.945], [7.431, 8.528, 7.521], [2.402, 9.675, 9.777], [4.076, 4.07, 10.62], [4.5, 9.901, 11.282], [0.649, 3.451, 6.196], [0.347, 5.81, 5.485], [6.825, 9.82, 9.765], [4.195, 2.248, 6.385], [9.213, 5.822, 5.8], [9.158, 5.789, 7.427], [6.985, 2.419, 10.815], [9.852, 1.128, 5.952], [6.036, 5.459, 14.605], [1.385, 2.357, 11.737], [8.248, 0.815, 6.124], [3.086, 7.684, 8.139], [8.273, 8.459, 6.105], [10.147, 2.132, 8.228], [2.853, 4.912, 11.229], [4.55, 3.273, 9.327], [3.798, 1.894, 8.945], [7.996, 8.98, 13.411], [2.065, 9.443, 12.514], [8.96, 5.752, 12.108], [9.28, 1.004, 19.46], [5.357, 9.84, 20.161], [4.464, 0.232, 15.82], [4.083, 2.698, 21.359], [5.556, 6.161, 19.849], [10.024, 7.908, 15.405], [7.851, 9.174, 17.083], [2.661, 4.52, 17.589], [9.498, 4.406, 14.737], [10.057, 5.9, 17.869], [2.542, 1.88, 15.639], [2.976, 7.723, 21.105], [0.928, 6.722, 13.627], [1.188, 4.374, 19.666], [5.45, 2.628, 19.818], [7.91, 0.961, 20.997], [0.519, 6.37, 19.648], [7.461, 7.453, 13.875], [9.603, 2.169, 16.461], [9.495, 6.278, 14.114], [2.736, 4.376, 20.968], [3.537, 9.678, 21.554], [9.124, 3.736, 19.056], [9.6, 7.913, 19.154], [0.118, 2.572, 19.925], [3.305, 1.0, 17.4], [6.156, 8.109, 20.65], [7.005, 5.948, 21.346], [3.942, 4.281, 19.323], [6.471, 4.346, 19.442], [8.314, 6.149, 16.074], [8.87, 9.482, 20.959], [1.282, 8.318, 20.196], [2.902, 6.54, 14.281], [10.224, 9.71, 17.44], [6.028, 9.7, 16.316], [9.315, 4.283, 16.935], [8.131, 7.582, 20.52], [7.738, 10.0, 14.633], [9.279, 2.631, 21.478], [6.926, 9.27, 12.238], [1.605, 2.706, 21.531], [1.707, 6.132, 21.41], [1.26, 0.715, 19.99], [5.174, 9.473, 18.066], [9.145, 7.653, 17.193], [9.538, 8.752, 13.027], [7.276, 6.823, 18.544], [10.368, 9.811, 19.397], [4.01, 7.751, 19.447], [2.521, 9.676, 17.716], [9.005, 0.251, 16.199], [6.294, 0.018, 21.736], [6.308, 6.032, 16.658], [2.391, 8.186, 15.352], [2.208, 2.536, 18.158], [4.608, 7.408, 13.545], [3.492, 8.009, 17.437], [0.757, 2.442, 15.218], [4.759, 5.924, 17.812], [8.042, 4.274, 20.844], [5.348, 7.769, 16.118], [6.573, 0.899, 19.432], [2.136, 6.46, 18.089], [0.996, 2.547, 13.259], [6.804, 2.713, 21.327], [9.435, 6.007, 20.856], [3.96, 0.901, 19.483], [4.161, 5.989, 21.368], [0.847, 8.983, 14.139], [2.836, 1.097, 21.129], [5.595, 2.733, 14.944], [4.145, 1.515, 14.611], [7.158, 3.831, 14.412], [7.14, 3.89, 16.664], [10.466, 5.163, 11.043], [4.525, 4.186, 14.559], [3.199, 5.222, 12.738]]}, "structure_after_r2SCAN": {"cell_angstrom": [10.5, 10.5, 27.0], "elements": "O O O Si O O O Si Si Si O O O O Si O O O O O O O O O O Si Si O O O Si Si O Si O O Si O O O Si Si Si O Si O O Si O O O O O O O O Si O Si O O Si Si O Si O Si Si O Si O O O Hf O O Hf O O Hf O O O Hf O O Hf Hf Hf O O Hf Hf O O O Hf Hf O O O O O O O Hf O Hf Hf Hf O O O O O O O Hf O O Hf O O Hf O Hf O O O Hf Hf O Hf O O O O O O O O Hf Hf O Li Li O Li Li O", "tags": "100111011010110110000010100110101110001000001010011100100010110000110111221221111112122221112211212222122111121212221111221121111111212112222121111111", "positions_angstrom": [[6.272, 1.271, 11.619], [8.244, 7.063, 5.264], [1.873, 1.411, 7.083], [6.236, 2.618, 16.267], [5.078, 2.543, 17.422], [2.41, 6.159, 10.237], [1.326, 9.439, 7.352], [7.552, 5.396, 11.304], [9.678, 2.516, 9.68], [7.905, 9.722, 8.559], [6.294, 6.199, 11.887], [9.821, 8.393, 6.542], [0.175, 0.361, 14.763], [0.913, 4.187, 16.365], [4.308, 3.884, 6.472], [2.629, 1.319, 11.454], [6.089, 2.851, 9.538], [9.495, 9.501, 8.889], [7.973, 9.884, 5.348], [5.726, 4.216, 5.749], [7.394, 2.097, 5.616], [3.8, 10.243, 7.577], [3.316, 5.278, 15.536], [7.485, 3.846, 7.665], [7.511, 5.698, 9.676], [7.238, 3.66, 6.052], [0.405, 1.994, 6.832], [0.185, 1.925, 10.761], [7.305, 3.79, 11.66], [1.698, 5.361, 7.819], [6.009, 6.768, 13.387], [2.68, 9.256, 8.2], [1.628, 3.901, 11.026], [2.88, 10.191, 11.248], [8.307, 1.84, 10.139], [7.784, 0.582, 7.678], [1.443, 4.853, 6.288], [3.001, 4.612, 5.778], [7.125, 1.247, 16.362], [8.394, 4.509, 5.274], [8.338, 4.94, 8.523], [3.43, 1.327, 7.473], [1.965, 6.646, 8.758], [0.536, 7.417, 8.815], [6.088, 10.209, 11.15], [4.382, 4.26, 8.076], [9.455, 4.157, 9.537], [0.031, 8.687, 7.945], [7.431, 8.528, 7.521], [2.385, 9.701, 9.752], [4.145, 4.071, 10.612], [4.502, 9.932, 11.206], [0.649, 3.451, 6.196], [0.347, 5.81, 5.485], [6.806, 9.869, 9.723], [4.195, 2.248, 6.385], [9.213, 5.822, 5.8], [9.158, 5.789, 7.427], [6.98, 2.451, 10.798], [9.852, 1.128, 5.952], [6.062, 5.546, 14.462], [1.424, 2.387, 11.674], [8.248, 0.815, 6.124], [3.086, 7.684, 8.139], [8.273, 8.459, 6.105], [10.147, 2.132, 8.228], [2.901, 4.911, 11.187], [4.576, 3.261, 9.315], [3.798, 1.894, 8.945], [8.036, 9.048, 13.303], [2.09, 9.465, 12.45], [8.946, 5.805, 12.015], [9.342, 1.106, 19.301], [5.419, 9.942, 20.002], [4.504, 0.312, 15.642], [4.145, 2.8, 21.199], [5.618, 6.263, 19.689], [10.041, 7.986, 15.271], [7.88, 9.286, 16.952], [2.716, 4.617, 17.449], [9.494, 4.469, 14.589], [10.101, 6.003, 17.716], [2.615, 1.987, 15.494], [3.038, 7.825, 20.946], [0.942, 6.759, 13.504], [1.25, 4.476, 19.506], [5.512, 2.73, 19.659], [7.972, 1.063, 20.837], [0.58, 6.472, 19.489], [7.471, 7.538, 13.776], [9.665, 2.264, 16.371], [9.504, 6.35, 14.009], [2.798, 4.479, 20.809], [3.599, 9.78, 21.394], [9.181, 3.833, 18.898], [9.662, 8.018, 19.005], [0.18, 2.674, 19.766], [3.38, 1.087, 17.253], [6.217, 8.211, 20.491], [7.067, 6.05, 21.186], [4.004, 4.383, 19.164], [6.532, 4.448, 19.282], [8.354, 6.237, 15.928], [8.932, 9.584, 20.8], [1.344, 8.42, 20.036], [2.904, 6.615, 14.16], [10.267, 9.798, 17.282], [6.071, 9.792, 16.153], [9.357, 4.379, 16.8], [8.193, 7.684, 20.361], [7.801, 10.094, 14.5], [9.341, 2.733, 21.319], [6.933, 9.317, 12.16], [1.667, 2.809, 21.371], [1.768, 6.234, 21.25], [1.322, 0.817, 19.831], [5.198, 9.6, 17.891], [9.16, 7.749, 17.067], [9.566, 8.808, 12.891], [7.329, 6.934, 18.362], [10.429, 9.913, 19.238], [4.072, 7.853, 19.288], [2.557, 9.778, 17.572], [9.045, 0.361, 16.078], [6.356, 0.12, 21.577], [6.346, 6.134, 16.511], [2.396, 8.245, 15.248], [2.246, 2.618, 17.991], [4.595, 7.493, 13.399], [3.524, 8.118, 17.279], [0.821, 2.526, 15.135], [4.81, 6.014, 17.655], [8.104, 4.376, 20.684], [5.384, 7.866, 15.956], [6.635, 1.001, 19.272], [2.191, 6.558, 17.943], [1.038, 2.659, 13.175], [6.866, 2.815, 21.167], [9.497, 6.109, 20.697], [4.022, 1.003, 19.323], [4.223, 6.091, 21.208], [0.852, 9.06, 14.059], [2.897, 1.199, 20.97], [5.635, 2.834, 14.783], [4.192, 1.618, 14.458], [7.209, 3.948, 14.306], [7.186, 3.976, 16.502], [10.488, 5.188, 11.048], [4.546, 4.28, 14.378], [3.237, 5.201, 12.697]]}, "run_times": ["melt and quench of 2 cells with the learned potential PET-MAD, 64 runs (150 atoms): 2,123 to 4,184 s each on 4 vCPUs (AMD EPYC, Intel Xeon).", "r²SCAN relaxation, 127 runs (150 atoms): 63 to 584 s each on 16 vCPUs (AMD EPYC, Intel Xeon).", "HSE06 single point, 4 runs (150 atoms): 293 to 664 s each on 16 vCPUs (AMD EPYC)."]}